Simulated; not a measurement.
{"material": "amorphous Zr₃₁Hf₂₈Ta₂₃Ti₁₈ oxide", "nominal_atomic_percent": {"Hf": 8.99, "O": 67.9, "Ta": 7.38, "Ti": 5.78, "Zr": 9.95}, "how_its_cells_were_made": "The learned potential PET-MAD-S 1.6 cooled 6 melts of about 100 atoms (starting temperature 4200 to 4500 K) at 92 to 290 K/ps, with its pressure corrected to DFT's, to 45% of their starting temperature, and then to 300 K in a few ps. VASP, in r²SCAN+rVV10 without spin, then relaxed each glass's atoms and volume at 0 K. Springs kept the hot anions from pairing. So fast a quench leaves more disorder than a real glass has, and the composition may really crystallise or unmix.", "cell": "Number 1 of 6. One cell's values scatter about the glass's.", "atoms_in_the_cell": {"Hf": 9, "O": 70, "Ta": 8, "Ti": 6, "Zr": 10}, "structure": {"method": "A learned potential's quench, last relaxed in r²SCAN+rVV10 by our DFT code.", "cubic_cell_side_angstrom": 10.823, "positions_angstrom": {"Hf": [[2.22, 5.0, 1.5], [6.47, 0.81, 3.6], [1.35, 0.73, 4.08], [7.01, 0.03, 9.98], [2.47, 2.47, 7.04], [4.99, 2.31, 1.01], [5.86, 4.76, 3.22], [9.43, 2.07, 1.35], [5.14, 8.71, 8.51]], "O": [[3.32, 7.52, 9.03], [7.19, 6.26, 1.03], [3.39, 9.48, 7.63], [1.94, 10.19, 5.42], [1.91, 6.86, 2.24], [9.87, 2.6, 8.35], [5.42, 0.45, 1.76], [5.73, 6.89, 7.8], [4.99, 8.46, 2.02], [3.88, 1.46, 8.36], [3.45, 5.88, 7.19], [9.92, 5.82, 1.56], [5.68, 4.28, 1.02], [7.35, 8.37, 6.29], [7.46, 5.82, 6.44], [1.17, 6.16, 8.22], [2.71, 8.99, 3.09], [1.11, 0.5, 10.36], [7.48, 9.58, 0.63], [7.29, 1.08, 8.15], [10.77, 9.25, 1.98], [7.83, 5.38, 3.56], [5.49, 4.64, 5.16], [4.72, 4.8, 9.06], [3.76, 8.1, 5.62], [1.16, 7.52, 5.79], [8.23, 0.71, 2.39], [5.71, 6.9, 3.99], [8.49, 3.68, 0.35], [1.05, 8.92, 7.94], [9.59, 10.6, 7.03], [1.43, 0.94, 7.88], [3.45, 1.3, 0.04], [0.86, 3.95, 6.74], [9.64, 4.89, 9.22], [0.9, 4.3, 2.95], [2.87, 9.62, 0.61], [4.03, 5.42, 2.68], [5.03, 10.26, 9.78], [4.23, 3.47, 6.85], [5.82, 2.7, 2.98], [9.67, 7.8, 7.42], [9.49, 8.21, 4.6], [9.22, 3.18, 2.99], [7.64, 10.2, 4.5], [10.44, 10.6, 4.45], [7.23, 5.23, 9.48], [0.28, 1.16, 2.28], [4.83, 10.35, 4.06], [8.84, 1.22, 10.31], [5.77, 7.59, 10.36], [7.18, 9.23, 8.6], [0.88, 7.82, 10.58], [5.49, 10.29, 6.89], [1.42, 5.16, 10.49], [1.63, 2.52, 4.95], [3.74, 1.18, 5.86], [2.71, 0.76, 2.57], [6.65, 1.41, 5.52], [3.03, 3.16, 1.42], [6.33, 2.0, 10.38], [0.37, 2.87, 0.49], [9.85, 9.73, 9.59], [2.2, 3.69, 8.75], [6.62, 3.55, 7.65], [7.79, 8.15, 2.76], [10.28, 5.32, 4.82], [2.57, 5.65, 4.71], [8.96, 7.25, 9.88], [3.71, 5.89, 0.19]], "Ta": [[1.17, 4.51, 4.85], [2.89, 5.61, 9.24], [1.72, 1.67, 0.98], [5.64, 5.67, 10.55], [2.5, 7.64, 7.07], [5.5, 5.05, 6.98], [1.5, 8.48, 1.36], [8.82, 5.63, 0.06]], "Ti": [[0.45, 4.42, 8.51], [6.66, 8.16, 1.28], [9.59, 4.88, 3.17], [3.9, 10.2, 5.72], [3.98, 10.06, 2.18], [10.57, 8.21, 9.11]], "Zr": [[9.13, 9.72, 3.1], [7.62, 7.19, 4.69], [7.86, 7.15, 7.96], [10.76, 9.1, 5.96], [8.04, 3.04, 9.17], [2.91, 0.04, 9.32], [5.49, 1.83, 7.12], [10.41, 0.67, 8.74], [3.7, 7.2, 3.7], [7.57, 10.4, 6.54]]}}, "density": {"method": "The volume that VASP's r²SCAN+rVV10 gave after the learned potential's quench.", "known_error": "It was 4% from the measured density (root mean square) in 45 oxide glasses and dense films.", "g_per_cm3": 7.04}, "thermal_conductivity": {"method": "Calculated by the harmonic theory of Allen and Feldman, in r²SCAN+rVV10 without spin, by our plane-wave PAW DFT code. That relaxed the cell's atoms again at its volume, to 0.003 eV/Å, and found its force constants by perturbation theory, at 500 eV and Γ. They were interpolated to 4×4×4 wavevectors, with the long-ranged forces of the Born charges. A mode's diffusivity sums its couplings to the others by the heat flux, and we gave that sum's delta function a Gaussian's standard deviation of 1.1 meV, which is four spacings of the lower half of the modes. The modes have Bose–Einstein statistics, and the structure is frozen at every temperature. Anharmonicity, the long free paths of sound waves, any electrons' heat and a film's interfaces are left out.", "known_error": "It usually reads low, and it failed its check on films. For about 55 bulk oxide glasses at room temperature, it gave a median 0.8 of the measured value, and 0.65 to 1.1 for eight in ten. About a quarter of those were measured as diffusivities, which we multiplied by our own heat capacities. For 19 oxide and nitride films the median was 0.8 too, but that range was 0.5 to 1.6, and it predicted the changes between one laboratory's films no better than assuming none. In–Zn and In–Ga–Zn oxides read 0.45 to 0.75, and no oxide of Hf or Zr could be checked. Other temperatures are nearly unchecked, and the cold values can be much lower still, as Si₃N₄'s was at 100 K.", "at_300_k_w_per_m_k": 0.871, "along_x_y_and_z_at_300_k_w_per_m_k": [0.867, 0.867, 0.88], "by_temperature_w_per_m_k": {"100 K": 0.406, "150 K": 0.576, "200 K": 0.707, "250 K": 0.802, "300 K": 0.871, "400 K": 0.959, "500 K": 1.01, "600 K": 1.04}}, "dielectric_response": {"method": "Perturbation theory in r²SCAN+rVV10 by our DFT code, on a shifted 2×2×2 mesh, with the ions' part from the harmonic modes at Γ. One soft mode can dominate that part in a cell.", "known_error": "These weren't themselves checked against measurements. In 356 oxide cells both constants were a median 2% above those of a method in VASP, whose static constant erred by about 25% against measured oxides. That one was 1.6 to 1.8 times too high for five of nine films with much La or Zr, and only 0.4 to 0.6 of the four highest measured constants, those of Nb₂O₅, SrTa₂O₆, LaLuO₃ and a bismuth borate.", "electronic_dielectric_constant": 4.71, "static_dielectric_constant": 21.9, "mean_born_charges_e": {"Hf": 5.28, "O": -2.53, "Ta": 5.75, "Ti": 5.01, "Zr": 5.32}}, "notes_on_the_results": {"remarks": ["1 of the 6 melts showed Bragg peaks at first, and ended amorphous only when cooled again, faster."]}, "run_times": ["r²SCAN+rVV10 relaxation, perturbation theory with a field and Allen–Feldman sums in our DFT code (103 atoms): 666 s on 16 vCPUs (AMD EPYC)."]}